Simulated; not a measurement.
{"formula": "CaAl2Si2", "space_group": "P-3m1", "property": "band gap", "method": {"name": "HSE06, without phonons or spin–orbit coupling", "program": "dft", "known_error": "In our tests HSE06 closed several narrow gaps, of up to 0.3 eV, and an optical one of 0.75 eV. A zero can also be false where the real crystal has a lower symmetry."}, "structure": {"cell": {"a": 4.139, "c": 7.102}, "sites": [["Ca", "1a", 0, 0, 0], ["Al", "2d", "1/3", "2/3", 0.3712], ["Si", "2d", "1/3", "2/3", 0.7346]], "relaxed_in": "r²SCAN", "starting_structure": "a measured one from the Crystallography Open Database"}, "values": {"band_gap_eV": 0.0}, "measured": ["Measured: band gap 0 eV (CaAl2Si2 type, a metal, no gap)."], "ground_state": {"method": "r²SCAN", "program": "dft", "energy_above_hull_meV_per_atom": 0, "band_gap_eV": 0.0, "magnetic_order": "none"}, "notes_on_the_results": {"notes": ["The valence and conduction bands overlap, by at least 0.15 eV."]}, "run_times": {"this_property": ["HSE06 single point with band energies (5 atoms, 196 k-points, bands at 3 k-points): 22 s on 16 vCPUs (AMD EPYC)."]}}